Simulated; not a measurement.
{"formula": "YNiSi3", "space_group": "Cmmm", "property": "sound speeds, the Debye temperature, and rough estimates of the thermal conductivity", "method": {"name": "Christoffel's equation for sound, starting from the crystal as relaxed in r²SCAN+rVV10", "program": "dft", "run_in": "r²SCAN+rVV10", "by_quantity": ["Debye temperature, longitudinal speed of sound, transverse speed of sound: r²SCAN+rVV10, from the elastic constants"], "in_general": "The elastic constants, from strained cells in the ground state's own method, give the speeds and the Debye temperature. Cahill's model gives the conductivity of a glass, and Slack's formula a rough one for the crystal, with no scattering calculated and the anharmonicity guessed from Poisson's ratio. In our test on 51 measured crystals, with r²SCAN's elastic constants, Slack's was typically off by a factor of 2.6, either way. The ground state's own program gives the stresses. Our own scripts fit the elastic constants to them, and apply the published formulas."}, "caution": "Some of these results are doubtful; see the notes after them.", "structure": {"cell": {"a": 3.914, "b": 20.907, "c": 3.945}, "sites": [["Y", "4i", 0, 0.1688, 0], ["Ni", "4j", 0, 0.3901, 0.5], ["Si", "4i", 0, 0.4438, 0], ["Si", "4j", 0, 0.0562, 0.5], ["Si", "4j", 0, 0.2824, 0.5]], "relaxed_in": "r²SCAN+rVV10", "starting_structure": "a calculated one from the Materials Project"}, "values": {"longitudinal_sound_speed_of_a_polycrystal_in_km/s": 7.35, "shear_sound_speed_of_a_polycrystal_in_km/s": 4.47, "Debye_mean_of_the_sound_speeds_in_km/s": 4.92, "highest_sound_speed_in_any_direction_in_km/s": 8.24, "lowest_sound_speed_in_any_direction_in_km/s": 4.16, "acoustic_impedance_of_a_polycrystal_in_MRayl": 35.1, "Debye_temperature_from_the_elastic_constants_in_K": 580, "least_lattice_thermal_conductivity_at_300_K_by_Cahill's_model_in_W/(m_K)": 1.16, "lattice_thermal_conductivity_at_300_K_by_Slack's_formula_in_W/(m_K)": null}, "notes_on_the_results": {"notes": ["Sound, from the elastic constants by the DFT code's r²SCAN+rVV10: in a polycrystal 7.35 km/s lengthwise and 4.47 in shear, from a bulk modulus of 131 GPa, a shear modulus of 95.2 GPa and a density of 4.77 g/cm³. Its acoustic impedance is 35.1 MRayl.", "The three waves' speeds in km/s are 7.29, 4.67 and 4.16 along a; 8.24, 4.67 and 4.39 along b; 6.86, 4.39 and 4.16 along c. Over all directions they range from 4.16 to 8.24.", "Debye temperature: 580 K, from a mean speed of 4.92 km/s, which is over the single crystal's directions and weights the slowest waves most.", "Cahill's model gives 1.16 W/(m K) at 300 K for the conductivity that its lattice would have as a glass, which is roughly the least that it could have.", "In r²SCAN+rVV10 it is a metal, whose electrons carry and scatter heat, so Slack's estimate is left out.", "A strain moves atoms by up to 0.08 Å, so a constant may depend on the strain's size."]}, "run_times": {"this_calculation": ["r²SCAN+rVV10 relaxation in a fixed cell for the elastic constants, 7 runs (10 atoms, 17×17×17 k-mesh): from 94 s (4 steps) to 6.6 min (8 steps) on 16 vCPUs (AMD EPYC), summing to 29 min.", "r²SCAN+rVV10 single point for the elastic constants (10 atoms, 17×17×17 k-mesh): 27 s on 16 vCPUs (AMD EPYC).", "Together these used 7.9 vCPU-hours."]}}